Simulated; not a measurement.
{"formula": "NaEuAlH6", "space_group": "F-43m", "property": "electric field gradients and quadrupole couplings", "method": {"name": "r²SCAN", "program": "dft", "known_error": "In our tests on 74 crystals, none a known magnet or with a U, 83 quadrupole couplings lay typically 10% from the measured ones, but small ones can be far off, and in four salts with nearly degenerate d orbitals Fe's Mössbauer splittings were mostly 1.6 to 3 times too large."}, "notes": ["The gradients are for atoms at rest. Vzz is the tensor's principal value of largest size. A coupling is the size of eQVzz/h, for the isotope's tabulated quadrupole moment Q (Stone, IAEA, INDC(NDS)-0833, 2021).", "Spin–orbit coupling is left out, which can move the gradients at and beside Eu. In our tests it moved some heavy elements' by next to nothing, and Bi's in Bi₂Se₃ by over half.", "The gradients are those of the magnetic state, whose order, uneven filling of the orbitals or slight distortion can give a site a gradient or an asymmetry that the structure's symmetry forbids. Where it makes a site's atoms differ, the largest is given. An NQR line leaves out the hyperfine field of that order, which would split it.", "Our tests had no ²H.", "The remaining notes are on the crystal's structure and ground state.", "r²SCAN can make the volume of a compound of divalent Eu 5% too small.", "r²SCAN puts europium's filled 4f states too high, so the real gap may be much wider than r²SCAN's.", "r²SCAN can choose the wrong magnetic order, or give one to a crystal that really has none."], "caution": "The crystal's structure or ground state is in some doubt; see the notes after the results.", "structure": {"cell": {"a": 7.289}, "sites": [["Na", "4a", 0, 0, 0], ["Eu", "4b", 0.5, 0.5, 0.5], ["Al", "4c", 0.25, 0.25, 0.25], ["H", "24g", 0.0125, 0.25, 0.25]], "relaxed_in": "r²SCAN", "starting_structure": "a calculated one, made by putting other elements into a structure from the Materials Project or the Crystallography Open Database and relaxing it with the learned potential PET-OMat"}, "values": {"sites": {"Na": {"Vzz_1e21_V_per_m2": 0.0}, "Eu": {"Vzz_1e21_V_per_m2": 0.0}, "Al": {"Vzz_1e21_V_per_m2": 0.0}, "H": {"Vzz_1e21_V_per_m2": 0.45, "asymmetry": 0.44, "Vzz_axis": "along ⟨100⟩ (towards a neighbouring Al)", "isotope": "2H", "quadrupole_coupling_size_MHz": 0.031, "highest_NQR_line_MHz": 0.027}}}, "ground_state": {"method": "r²SCAN", "program": "dft", "energy_above_hull_meV_per_atom": 10, "magnetic_order": "ferromagnetic"}, "notes_on_the_results": {"notes": ["The remaining notes are on the crystal's structure and ground state.", "The gap depends on the magnetic order: on the k-points of the final runs in r²SCAN, an order with opposed spins at +7.3 meV per Eu has a gap about 0.3 eV wider than the given order's."]}, "run_times": {"this_property": ["r²SCAN single point with electric field gradients (9 atoms, 8×8×8 k-mesh, spin-polarised): 32 s on 4 vCPUs (Intel Xeon)."]}}